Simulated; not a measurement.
{"formula": "CaIn2S4", "space_group": "P4_122", "property": "Bader charges", "method": {"name": "r²SCAN, with Bader's analysis of the density", "program": "our DFT code", "known_error": "In our tests on over 100 crystals, our DFT code's and VASP's mean charges of an element differed by 0.01 e in the median, and by about 0.3 e at most, in perchlorates, where our DFT code's match a calculation with all the electrons."}, "notes": ["Sites are numbered by element in the order of the structure's list, and are given only where an element's atoms differ by 0.05 e or more.", "A Bader charge is not an oxidation state: in a salt it's usually smaller, and in an alloy it also counts how the atoms share the space.", "Our own script averages the atoms' charges, and gives any maximum of the density on a bond between two like atoms of a non-metal or metalloid to those atoms.", "The remaining notes are on the crystal's structure and ground state.", "The gap in r²SCAN is typically 20 to 30% too narrow, by our tests."], "values": {"mean_charges_e": {"Ca": 1.52, "In": 1.44, "S": -1.1}, "charges_of_unlike_sites_e": {"In1": 1.47, "In2": 1.41, "S1": -1.14, "S2": -1.05}, "mean_basin_volumes_Å3": {"Ca": 12.9, "In": 17.4, "S": 30.4}}, "structure": {"cell": {"a": 7.856, "c": 10.975}, "sites": [["Ca", "4a", 0, 0.2463, 0], ["In", "4b", 0.5, 0.2418, 0], ["In", "4c", 0.2587, 0.2587, 0.375], ["S", "8d", 0.0086, 0.2611, 0.7459], ["S", "8d", 0.2629, 0.4845, 0.9886]], "relaxed_in": "r²SCAN", "starting_structure": "a calculated one from the Alexandria database"}, "ground_state": {"method": "r²SCAN", "program": "our DFT code", "energy_above_hull_meV_per_atom": 33, "magnetic_order": "none"}, "run_times": {"this_property": ["Our DFT code, r²SCAN single point with Bader charges (28 atoms, 64 k-points): 56 s on 4 vCPUs (AMD EPYC)."]}}